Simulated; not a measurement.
{"formula": "NbCo4B2", "space_group": "Cmmm", "property": "magnetic moments under pressure", "method": {"name": "r²SCAN, from cells of slightly less and more volume with the shape and atoms relaxed, at 0 K", "program": "dft", "known_error": "In our tests of r²SCAN on three strongly magnetic metals, the net moment's fall with pressure was within 12% of the measured one in two of them, but three times too small in YFe₂, and in 29 crystals whose d ln m/d ln V was 1 or more, another meta-GGA found no magnetic order in half, and typically differed by a factor of two in the rest."}, "notes": ["The remaining notes are on the crystal's structure and ground state.", "r²SCAN puts the magnetic metals Cr, Fe and Co too low in energy beside many of their compounds, so one that has been made can seem unstable, most of all where that element is among its competing phases.", "r²SCAN can give a metal moments that are too large, or that the real one lacks, and can choose the wrong order."], "values": {"log_moment_slope_with_log_volume": 1.34, "hydrostatic_bulk_modulus_GPa": 253}, "structure": {"cell": {"a": 3.37, "b": 12.23, "c": 3.376}, "sites": [["Nb", "2a", 0, 0, 0], ["Co", "4i", 0, 0.3196, 0], ["Co", "4j", 0, 0.1772, 0.5], ["B", "4j", 0, 0.4283, 0.5]], "relaxed_in": "r²SCAN", "starting_structure": "a calculated one from the Alexandria database"}, "ground_state": {"method": "r²SCAN", "program": "dft", "energy_above_hull_meV_per_atom": 91, "magnetic_order": "ferromagnetic"}, "notes_on_the_results": {"notes": ["With 2% less and more volume (steps of 0.02 in ln V), and the shape and atoms relaxed, in the same magnetic order, the pressure changes by +5.27 and −4.85 GPa, which is a bulk modulus of 253 GPa. Each 1% of volume changes a by 0.31%, b by 0.38% and c by 0.32%.", "The integral of the spin density's size, which is 0.98 μB per atom, changes by −2.81% when squeezed and by +2.56% when stretched, so d ln m/d ln V is 1.34. The net moment changes by −0.155 and +0.139 μB per formula unit."]}, "run_times": {"this_property": ["r²SCAN relaxation in a fixed cell, 6 runs (7 atoms, 1,350 k-points, spin-polarised): from 19 s (2 steps) to 44 s (3 steps) on 16 vCPUs (Intel Xeon), summing to 3.0 min."]}}